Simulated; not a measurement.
{"formula": "Sc2SiS", "space_group": "R-3m", "property": "phonon spectrum", "method": {"name": "harmonic phonons by finite displacements in r²SCAN", "program": "The DFT code for the forces and phonopy 4.13 for the interpolation, with our own scripts for the force constants and sums", "known_error": "In our tests on crystals that r²SCAN makes metals without moments, the entropy at 298 K was typically 2% from the measured one and at worst 13% too low (13 crystals), the highest optical frequency at Γ, without any longitudinal shift, typically 4% and at worst 14% (14), and the zone's boundary wasn't tested."}, "notes": ["The force constants are from frozen waves at 8 distinct wavevectors, on a superlattice that is at least 14 Å across.", "The electrons are smeared by 0.15 eV, which weakens any anomaly that comes from the Fermi surface.", "The sums over the modes are given whether or not the crystal survives to each temperature, and leave out anharmonicity, thermal expansion and the electrons' part.", "The k-points can move a metal's low modes far: in our tests a denser mesh raised one by half in one metal, and made a large imaginary one real in another.", "An instability that the Fermi surface causes between the calculated wavevectors could be missed, as could a weak one to a uniform strain.", "The Debye temperature is that of a Debye spectrum with the same mean frequency, and can lie far from the usual one, which rests on the sound waves.", "The dispersion's lines are in the reciprocal axes of the conventional cell, and run from Γ up to the wave that doubles the primitive cell. A point with * is interpolated, which is least sure for the lowest branches, and can make a real mode imaginary.", "Wavevectors q are in the reciprocal axes of the conventional cell."], "structure": {"cell": {"a": 3.747, "c": 18.954}, "sites": [["Sc", "6c", 0, 0, 0.2502], ["Si", "3a", 0, 0, 0], ["S", "3b", 0, 0, 0.5]], "relaxed_in": "r²SCAN", "starting_structure": "a guess, made by putting other elements into a known structure and scaling its cell"}, "values": {"has_imaginary_modes": false, "highest_frequency_cm-1": 391, "optical_frequencies_at_gamma_cm-1": [187, 187, 238, 238, 263, 284, 304, 304, 376], "frequencies_at_zone_boundary_cm-1": {"q = (0, 0, 3/2)": [107, 107, 130, 130, 157, 163, 251, 251, 283, 302, 302, 391], "q = (0, 1/2, 1)": [128, 136, 169, 189, 204, 236, 246, 272, 281, 288, 335, 350], "q = (1/2, 0, 1/2)": [142, 148, 179, 195, 216, 225, 242, 260, 286, 296, 332, 357]}, "dispersion_cm-1": {"(ζ, 0, 0)": {"ζ = 0": [0, 0, 0, 187, 187, 238, 238, 263, 284, 304, 304, 376], "ζ = 3/8*": [132, 141, 166, 180, 199, 228, 242, 262, 286, 298, 338, 360], "ζ = 3/4": [92, 94, 131, 182, 200, 236, 246, 271, 277, 305, 329, 365], "ζ = 9/8*": [74, 101, 138, 147, 158, 212, 250, 255, 280, 304, 315, 382], "ζ = 3/2": [128, 136, 169, 189, 204, 236, 246, 272, 281, 288, 335, 350]}, "(ζ, ζ, 0)": {"ζ = 0": [0, 0, 0, 187, 187, 238, 238, 263, 284, 304, 304, 376], "ζ = 1/6*": [93, 141, 156, 178, 191, 219, 249, 269, 275, 310, 341, 359], "ζ = 1/4": [120, 141, 166, 195, 225, 252, 253, 262, 280, 321, 334, 345], "ζ = 1/3*": [140, 158, 172, 206, 235, 240, 247, 267, 275, 334, 336, 338], "ζ = 1/2": [128, 136, 169, 189, 204, 236, 246, 272, 281, 288, 335, 350]}, "(0, 0, ζ)": {"ζ = 0": [0, 0, 0, 187, 187, 238, 238, 263, 284, 304, 304, 376], "ζ = 3/8*": [31, 31, 41, 181, 181, 241, 241, 254, 284, 304, 304, 379], "ζ = 3/4*": [61, 61, 82, 166, 166, 230, 246, 246, 284, 303, 303, 384], "ζ = 9/8*": [89, 89, 121, 146, 146, 197, 250, 250, 283, 302, 302, 389], "ζ = 3/2": [107, 107, 130, 130, 157, 163, 251, 251, 283, 302, 302, 391]}}, "density_of_states": {"bin_width_cm-1": 20, "percent_of_modes": [0, 0, 0, 1, 2, 3, 7, 7, 7, 8, 7, 6, 13, 11, 4, 6, 9, 5, 3, 0]}, "mean_frequency_cm-1": 234, "mean_frequency_by_element_cm-1": {"Sc": 202, "Si": 289, "S": 243}, "debye_temperature_of_the_mean_frequency_K": 449, "widest_gap_cm-1": 0, "zero_point_energy_meV_per_atom": 43.5, "vibrational_free_energy_meV_per_atom": {"50 K": 43, "100 K": 42, "200 K": 30, "298 K": 9, "600 K": -98, "1000 K": -297}, "vibrational_entropy_J_per_K_mol_atoms": {"50 K": 1.0, "100 K": 5.7, "200 K": 16.5, "298 K": 25.0, "600 K": 41.4, "1000 K": 53.9}, "isochoric_heat_capacity_J_per_K_mol_atoms": {"50 K": 3.1, "100 K": 11.1, "200 K": 19.6, "298 K": 22.3, "600 K": 24.2, "1000 K": 24.7}, "isochoric_specific_heat_at_298_K_J_per_g_K": 0.594, "mean_on_site_force_constant_N_per_m": {"Sc": 120, "Si": 150, "S": 116}, "rms_displacement_along_one_axis_at_298_K_Å": {"Sc": 0.08, "Si": 0.079, "S": 0.076}, "rms_displacement_along_one_axis_at_0_K_Å": {"Sc": 0.046, "Si": 0.049, "S": 0.048}, "rms_displacement_by_axis_at_298_K_Å": {"Sc": {"c": 0.081, "perpendicular to c": 0.08}, "Si": {"c": 0.072, "perpendicular to c": 0.082}, "S": {"c": 0.076, "perpendicular to c": 0.076}}}, "ground_state": {"method": "r²SCAN", "program": "dft", "energy_above_hull_meV_per_atom": 81, "magnetic_order": "none"}, "notes_on_the_results": {"notes": ["The zone's boundary is listed only where a wave doubles the cell. The softest mode there has 75% of its kinetic energy on Sc and 25% on Si, and moves the atoms mostly perpendicular to c.", "The spectrum has no gap wider than 6 cm⁻¹.", "The remaining notes are on the crystal's structure and ground state.", "Another structure of this formula, one from Alexandria in space group Cmcm, lies 80 meV per atom below the crystal."]}, "run_times": {"this_property": ["r²SCAN single point (4 atoms, 2,048 k-points): 13 s on 4 vCPUs (AMD EPYC).", "r²SCAN single point, 33 runs: from 15 s (4 atoms, 2,048 k-points) to 67 s (16 atoms, 512 k-points) on 16 vCPUs (AMD EPYC), summing to 22 min.", "phonopy, phonon spectrum and thermal properties from given force constants (4 atoms): 2 s on 4 vCPUs (Intel Xeon).", "phonopy, phonon density of states from given force constants (4 atoms): 2 s on 4 vCPUs (Intel Xeon).", "phonopy, phonon dispersion from given force constants (4 atoms): 2 s on 4 vCPUs (Intel Xeon).", "Together these used 5.9 vCPU-hours."]}}